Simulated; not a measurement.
{"formula": "Ba2AuGa", "space_group": "R3m", "property": "relaxed structure and formation energy", "method": {"name": "r²SCAN+rVV10", "program": "our DFT code", "known_error": "On layered crystals in our tests, it missed measured formation enthalpies by 0.08 eV per atom and volumes by 1.9% on average. Its competing phases and elements may have used any of our builds. Put on one zero, their energies agreed within 0.13 meV per atom in nine of ten, but about one magnetic run in fifty ended in another state."}, "notes": ["A learned potential took the relaxation's first steps, and DFT finished it. No distortion of lower symmetry was looked for, except any that an order of spins or orbitals brings, so the crystal may be unstable against one.", "The values with spin–orbit coupling rest on a further run, with no atom moved and the spins started along c. All the others leave it out. In our tests on six compounds, our DFT code and VASP differed by 0.01 eV per atom on average in the coupling's effect on the formation energy.", "The hull is built from a list of measured and predicted phases of these elements, in the same method. Most of those were relaxed by a learned potential and then loosely by DFT, which in a few left the potential's cell as it was.", "In our tests the cohesive energies of 22 transition metals missed by 0.4 eV per atom on average, and a compound carries its elements' errors in proportion.", "The states at the Fermi level are averaged over about 0.1 eV.", "A label such as Ba1 counts that element's sites, in the structure's order.", "The formation energy is relative to bcc Ba, fcc Au and α-Ga.", "Our list of phases has no other structure of this formula, so none was compared."], "caution": "Some of these results are doubtful; see the notes after them.", "structure": {"cell": {"a": 4.622, "c": 25.869}, "sites": [["Ba", "3a", 0, 0, 0], ["Ba", "3a", 0, 0, 0.1636], ["Au", "3a", 0, 0, 0.4151], ["Ga", "3a", 0, 0, 0.7486]], "relaxed_in": "r²SCAN+rVV10", "before_relaxation": {"source": "a calculated one from the Alexandria database", "space_group": "R3m", "cell": {"a": 4.734, "c": 25.433}, "sites": [["Ba", "3a", 0, 0, 0], ["Ba", "3a", 0, 0, 0.1645], ["Au", "3a", 0, 0, 0.4156], ["Ga", "3a", 0, 0, 0.7487]]}}, "values": {"formation_energy_eV_per_atom": -0.557, "energy_above_hull_meV_per_atom": 69, "cohesive_energy_eV_per_atom": 3.38, "band_gap_eV": 0.0, "states_at_fermi_level_per_eV_per_atom": 0.65, "unenhanced_sommerfeld_coefficient_mJ_per_K2_per_mol_of_atoms": 1.54, "density_g_per_cm3": 5.63, "volume_Å3_per_atom": 39.88, "magnetic_order": "ferromagnetic", "kind_of_order_is_decided_in_this_method": false, "formation_energy_with_spin_orbit_eV_per_atom": -0.569, "band_gap_with_spin_orbit_eV": 0.0, "states_at_fermi_level_with_spin_orbit_per_eV_per_atom": 0.67, "dimensions_of_bonding": 2, "is_polar": true, "nearest_neighbours_Å": {"Au–Ga": 2.67, "Ba–Ga": 3.4, "Ba–Au": 3.41}, "neighbours": {"Ba1": "3 Au at 3.41 Å and 3 Ga at 3.41 Å", "Ba2": "3 Ga at 3.40 Å and 3 Au at 3.41 Å", "Au": "3 Ga at 2.67 Å and 6 Ba at 3.41 Å", "Ga": "3 Au at 2.67 Å and 6 Ba (3 at 3.40 and 3 at 3.41 Å)"}, "lowest_mixture_of_other_formulas": [{"formula": "BaAu", "space_group": "Pnma", "share_of_atoms": 0.5, "formation_energy_eV_per_atom": -0.756, "structure_is_from": "the Materials Project"}, {"formula": "BaGa", "space_group": "P-1", "share_of_atoms": 0.5, "formation_energy_eV_per_atom": -0.496, "structure_is_by_analogy": true}], "energy_above_that_mixture_meV_per_atom": 69}, "notes_on_the_results": {"notes": ["The strongest bonds, judged by their lengths, form layers, and the shortest contact between those is Ba–Ba at 5.14 Å.", "The magnetic order is undecided, since no order with opposed spins was tried. DFT often gives a metal weak moments that the real one lacks, so this one's may not be real."]}, "run_times": {"relaxation_and_ground_state": ["The learned potential PET-MAD, first guess at the structure, which DFT may not use (4 atoms): 10 s on 4 vCPUs (Intel Xeon).", "Our DFT code, r²SCAN+rVV10 single point, 4 runs (4 atoms): from 13 s to 32 s (both of those: 242 k-points, spin-polarised, light settings) on 4 vCPUs (AMD EPYC), summing to 82 s.", "Our DFT code, r²SCAN+rVV10 relaxation, 3 runs (4 atoms): from 25 s (1,350 k-points, 5 steps) to 54 s (1,350 k-points, spin-polarised, 4 steps) on 16 vCPUs, summing to 1.8 min.", "Our DFT code, r²SCAN+rVV10 single point with band energies (4 atoms, 1,350 k-points, bands at 154 k-points, spin-polarised): 42 s on 16 vCPUs (AMD EPYC).", "Our DFT code, r²SCAN+rVV10 single point with density of states (4 atoms, 1,323 k-points, spin-polarised): 39 s on 16 vCPUs (AMD EPYC).", "Our DFT code, r²SCAN+rVV10+SOC single point with density of states (4 atoms, 1,323 k-points): 92 s on 16 vCPUs (AMD EPYC).", "Together these used 81 vCPU-minutes."]}}